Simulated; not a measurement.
{"formula": "K2SCl4", "space_group": "I4/mmm", "property": "Bader charges", "method": {"name": "r²SCAN+rVV10, with Bader's analysis of the density", "program": "our DFT code", "known_error": "In our tests on over 100 crystals, our DFT code's and VASP's mean charges of an element differed by 0.01 e in the median, and by about 0.3 e at most, in perchlorates, where our DFT code's match a calculation with all the electrons."}, "notes": ["A Bader charge is not an oxidation state: in a salt it's usually smaller, and in an alloy it also counts how the atoms share the space.", "Our own script averages the atoms' charges, and gives any maximum of the density on a bond between two like atoms of a non-metal or metalloid to those atoms.", "The remaining notes are on the crystal's structure and ground state.", "The gap of a halide in r²SCAN+rVV10 is typically 25 to 35% too narrow, by our tests."], "values": {"mean_charges_e": {"K": 0.87, "S": 0.39, "Cl": -0.53}, "mean_basin_volumes_Å3": {"K": 20.6, "S": 23.6, "Cl": 31.3}}, "structure": {"cell": {"a": 6.959, "c": 8.132}, "sites": [["K", "4d", 0, 0.5, 0.25], ["S", "2a", 0, 0, 0], ["Cl", "8h", 0.2401, 0.2401, 0]], "relaxed_in": "r²SCAN+rVV10", "starting_structure": "a calculated one from the Alexandria database"}, "ground_state": {"method": "r²SCAN+rVV10", "program": "our DFT code", "energy_above_hull_meV_per_atom": 61, "magnetic_order": "none"}, "notes_on_the_results": {"notes": ["The basins leave out 4% of the cell, where the density is under 0.001 electrons per bohr³."]}, "run_times": {"this_property": ["Our DFT code, r²SCAN+rVV10 single point with Bader charges (7 atoms, 192 k-points): 8 s on 4 vCPUs (Intel Xeon)."]}}